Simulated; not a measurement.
{"material": "amorphous Ta₅₅Ge₂₅Si₁₄Nb₆ oxide", "family": "optical oxide films and glasses", "design": {"base": "Ta", "second": "Ge", "second_percent": 25, "third": "Si", "third_percent": 14, "fourth": "Nb", "fourth_percent": 6}, "nominal_atomic_percent": {"Ge": 7.56, "Nb": 1.82, "O": 69.74, "Si": 4.24, "Ta": 16.64}, "method": "One cell of this glass, which learned potentials quenched from the melt and DFT then relaxed. One cell's values scatter about the glass's. Springs kept the hot anions from pairing. So fast a quench leaves more disorder than a real glass has, and the composition may really crystallise or unmix. VASP then calculated the cells in r²SCAN+rVV10 at one k-point, without spin. A cell counts as relaxed if no force is over 0.15 eV/Å. A learned potential proposes how the ions follow a strain or a field, and directions in which it slides are pinned. That can leave one cell's modulus a fifth too high. The moduli are Voigt's averages, an upper bound. Neighbours are counted within 1.32 times the cation's usual distance to its three nearest anions, and their means are over the cations. The mean bond length averages each kind of bond's median. The formation energy is from the elements' crystals and molecules, whose runs had their own cutoff and k-meshes, with no correction. The electrons' responses are plain r²SCAN's. The spectrum is of independent electrons on a finer mesh, with the empty bands raised by HSE06's shift. Tauc's line is fitted where α is 30,000 to 200,000 per cm, and no gap is given where it ends well below the cells' lowest transitions. The index is at 633 nm, from ε∞ in a finite field, with that spectrum's dispersion.", "check_against_measurements": {"summary": "Against measurements on dense films and bulk glasses of oxides and oxynitrides, this method's mean error, and its root-mean-square error in a change, were: density 1% low and 5% (45 cases); Young's modulus 18% low and 21% (29 cases); index 1% high and 3% (34 cases); dielectric constant κ 3% low and 37% (76 cases); Tauc gap 13% low and 23% (31 cases, and 1 with no value). Over amorphous materials of all sorts, they were 1% high and 2% for 50 bond lengths, and 1% high and 13% for 53 coordination numbers. No formation energy or thermal conductivity was compared.", "properties": {"density": {"bar": "met", "least_change_taken_as_resolved": "12%"}, "Young's modulus": {"bar": "missed, with an error in a change of 21% (23% among films), against a bar of 11% and 64% for predicting no change", "least_change_taken_as_resolved": "26%"}, "refractive index": {"bar": "missed, with an error in a change of 4.1% among films, against a bar of 3.5% and 19% for predicting no change", "least_change_taken_as_resolved": "7%"}, "dielectric constant κ": {"bar": "missed, with an error in a change of 37% (45% among films), against a bar of 15% and 90% for predicting no change", "least_change_taken_as_resolved": "57%"}, "Tauc gap": {"bar": "missed, with an error in a change of 23%, against a bar of 9% and 39% for predicting no change", "least_change_taken_as_resolved": "26%"}, "mean bond length": {"bar": "missed, with an error in a change of 2.7% among films, against a bar of 2% and 22% for predicting no change", "least_change_taken_as_resolved": "4%"}, "mean coordination number": {"bar": "missed, with an error in a change of 13% (15% among films), against a bar of 10% and 69% for predicting no change", "least_change_taken_as_resolved": "17%"}}}, "atoms_in_the_cell": {"Ge": 7, "Nb": 1, "O": 69, "Si": 5, "Ta": 17}, "density_g_per_cm3": 5.718, "youngs_modulus_gpa": 72.595, "mean_coordination": 5.033, "mean_bond_length_angstrom": 1.866, "formation_energy_ev_per_atom": -2.716, "static_dielectric_constant": 12.005, "refractive_index": 1.898, "tauc_gap_ev": 4.986, "bulk_modulus_gpa": 47.668, "shear_modulus_gpa": 29.127, "electronic_dielectric_constant": 3.482, "hse06_gap_between_levels_at_gamma_ev": 4.915, "failures": [], "structure_from_the_learned_potential": {"cubic_cell_side_angstrom": 11.327, "positions_angstrom": {"Ge": [[8.259, 0.576, 10.909], [5.031, 10.651, 7.75], [3.833, 2.163, 7.69], [7.985, 6.051, 8.91], [6.034, 2.16, 9.875], [8.562, 8.913, 9.813], [7.369, 8.039, 1.5]], "Nb": [[3.346, 4.399, 1.71]], "O": [[6.043, 2.508, 2.776], [7.805, 10.432, 5.281], [1.694, 5.284, 1.426], [7.614, 5.234, 10.578], [2.455, 3.069, 8.198], [11.094, 4.626, 3.252], [3.649, 3.97, 3.423], [6.321, 0.436, 7.272], [10.279, 9.273, 10.227], [3.494, 9.679, 11.306], [10.895, 6.38, 5.145], [5.534, 4.632, 4.964], [1.338, 10.54, 10.156], [8.268, 6.886, 7.071], [7.651, 9.233, 2.724], [1.116, 9.117, 0.925], [5.192, 10.83, 1.667], [5.501, 0.647, 10.564], [7.06, 4.951, 7.861], [0.742, 8.779, 5.41], [4.008, 2.397, 5.97], [5.111, 6.574, 6.687], [5.583, 0.598, 4.631], [3.663, 1.316, 3.213], [3.104, 7.925, 5.529], [8.774, 8.109, 0.384], [7.786, 0.954, 1.169], [2.908, 2.682, 1.09], [5.227, 2.855, 8.528], [8.244, 5.064, 4.94], [3.738, 0.499, 8.169], [8.823, 1.398, 6.912], [7.788, 1.705, 9.569], [9.426, 8.726, 4.918], [2.145, 0.223, 1.204], [9.694, 5.944, 9.125], [6.831, 7.44, 5.142], [5.191, 9.061, 3.99], [7.608, 10.295, 10.531], [0.256, 7.767, 8.459], [6.278, 9.116, 6.943], [10.987, 6.983, 2.156], [10.861, 11.134, 7.961], [8.807, 9.373, 8.014], [4.148, 9.997, 6.33], [0.005, 6.934, 10.908], [6.019, 8.525, 0.494], [1.775, 6.392, 3.632], [1.747, 5.506, 6.544], [11.035, 2.607, 8.479], [4.929, 5.135, 1.096], [7.222, 6.328, 1.828], [1.896, 9.696, 7.628], [6.052, 3.202, 11.232], [2.874, 10.25, 3.898], [10.149, 9.648, 2.156], [1.344, 0.292, 5.666], [9.903, 0.72, 10.386], [10.061, 2.701, 4.629], [10.462, 0.05, 4.313], [1.042, 2.86, 5.85], [8.087, 3.477, 1.796], [7.417, 7.633, 9.484], [10.482, 4.408, 6.74], [6.759, 2.657, 5.414], [8.08, 1.027, 3.634], [1.125, 1.861, 2.977], [0.806, 5.184, 9.013], [5.159, 9.718, 9.214]], "Si": [[7.555, 2.009, 2.413], [2.029, 10.254, 0.273], [2.469, 1.486, 2.136], [11.197, 6.439, 9.379], [0.647, 5.782, 2.594]], "Ta": [[5.055, 2.817, 4.448], [6.711, 5.648, 6.074], [0.279, 1.599, 4.637], [9.137, 10.143, 3.693], [5.303, 10.115, 11.089], [8.133, 8.64, 6.385], [10.735, 8.298, 0.842], [0.449, 9.675, 8.763], [6.897, 4.686, 0.828], [4.648, 10.791, 3.43], [9.846, 1.286, 8.507], [2.172, 9.96, 5.684], [7.349, 0.925, 5.75], [5.041, 8.217, 5.726], [1.342, 6.924, 5.374], [10.03, 4.618, 4.95], [0.947, 3.998, 7.483]]}}, "structure_relaxed_by_dft": {"cubic_cell_side_angstrom": 11.264, "positions_angstrom": {"Ge": [[8.218, 0.545, 10.858], [5.043, 10.564, 7.687], [3.81, 2.129, 7.649], [7.918, 5.985, 8.849], [6.0, 2.143, 9.83], [8.503, 8.809, 9.769], [7.324, 7.968, 1.532]], "Nb": [[3.341, 4.422, 1.659]], "O": [[6.049, 2.525, 2.753], [7.78, 10.38, 5.299], [1.673, 5.289, 1.397], [7.586, 5.17, 10.526], [2.431, 3.034, 8.15], [11.044, 4.58, 3.238], [3.575, 3.945, 3.371], [6.314, 0.452, 7.254], [10.221, 9.224, 10.19], [3.465, 9.577, 11.212], [10.795, 6.354, 5.125], [5.449, 4.62, 4.865], [1.304, 10.507, 10.099], [8.172, 6.798, 7.041], [7.582, 9.197, 2.733], [1.114, 9.087, 0.957], [5.148, 10.75, 1.649], [5.492, 0.616, 10.507], [7.03, 4.833, 7.804], [0.697, 8.78, 5.383], [3.965, 2.373, 5.926], [5.09, 6.521, 6.662], [5.572, 0.602, 4.604], [3.678, 1.34, 3.176], [3.063, 7.901, 5.507], [8.712, 8.039, 0.383], [7.755, 0.883, 1.196], [2.932, 2.702, 1.029], [5.175, 2.866, 8.506], [8.179, 5.019, 4.863], [3.742, 0.468, 8.134], [8.788, 1.453, 6.9], [7.762, 1.706, 9.531], [9.374, 8.675, 4.871], [2.186, 0.237, 1.174], [9.63, 5.947, 9.105], [6.803, 7.375, 5.102], [5.147, 8.96, 3.927], [7.553, 10.21, 10.466], [0.238, 7.728, 8.357], [6.238, 9.067, 6.9], [10.878, 6.945, 2.163], [10.775, 11.094, 7.892], [8.791, 9.259, 7.975], [4.132, 9.951, 6.256], [0.05, 6.93, 10.848], [5.972, 8.429, 0.52], [1.749, 6.39, 3.622], [1.74, 5.505, 6.523], [11.016, 2.622, 8.477], [4.952, 5.134, 1.094], [7.238, 6.259, 1.884], [1.895, 9.672, 7.601], [6.03, 3.138, 11.227], [2.836, 10.213, 3.865], [10.06, 9.64, 2.119], [1.364, 0.367, 5.667], [9.871, 0.699, 10.357], [9.961, 2.651, 4.62], [10.445, 0.049, 4.284], [1.026, 2.934, 5.755], [8.137, 3.416, 1.792], [7.319, 7.556, 9.437], [10.39, 4.399, 6.731], [6.684, 2.679, 5.42], [8.05, 1.003, 3.639], [1.136, 1.89, 2.912], [0.807, 5.172, 8.975], [5.128, 9.611, 9.147]], "Si": [[7.549, 1.984, 2.401], [2.024, 10.2, 0.258], [2.488, 1.519, 2.082], [11.138, 6.432, 9.326], [0.637, 5.761, 2.581]], "Ta": [[4.984, 2.794, 4.387], [6.659, 5.556, 6.03], [0.304, 1.621, 4.585], [9.076, 10.128, 3.671], [5.278, 10.017, 11.014], [8.089, 8.562, 6.325], [10.673, 8.267, 0.845], [0.41, 9.636, 8.705], [6.899, 4.628, 0.858], [4.621, 10.72, 3.418], [9.797, 1.322, 8.495], [2.142, 9.939, 5.668], [7.343, 0.966, 5.728], [5.004, 8.159, 5.678], [1.296, 6.917, 5.362], [9.966, 4.572, 4.918], [0.936, 3.997, 7.454]]}}, "run_times": ["melt and quench on the learned potential PET-MAD-S 1.6 (with VASP's single points, to correct its pressure), 6 runs (96 to 99 atoms): 5,624 to 8,485 s each on 4 vCPUs (AMD EPYC).", "r²SCAN+rVV10 relaxation in VASP, 6 runs (96 to 99 atoms): 515 to 1,199 s each on 16 vCPUs (AMD EPYC, Intel Xeon).", "r²SCAN response to a field in VASP, 4 runs (96 to 99 atoms): 1,804 to 4,428 s each on 16 vCPUs (AMD EPYC).", "r²SCAN response to a field in VASP (again, by damped steps, as the Born charges had missed their sum rule) (99 atoms): 5,505 s on 16 vCPUs (AMD EPYC).", "r²SCAN+rVV10 force constants in VASP, 4 runs (96 to 99 atoms): 980 to 1,728 s each on 16 vCPUs (AMD EPYC).", "r²SCAN+rVV10 elastic constants in VASP, 6 runs (96 to 99 atoms): 1,131 to 2,653 s each on 16 vCPUs (AMD EPYC, Intel Xeon).", "HSE06 levels in VASP, 4 runs (96 to 99 atoms): 192 to 379 s each on 16 vCPUs (AMD EPYC, Intel Xeon).", "r²SCAN optical spectrum in VASP, 4 runs (96 to 99 atoms): 574 to 1,180 s each on 16 vCPUs (AMD EPYC)."]}